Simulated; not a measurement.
{"formula": "Li2Zn(CO3)2", "space_group": "R-3", "property": "effective masses", "method": {"name": "r²SCAN without spin–orbit coupling or phonons, as the bare bands' conductivity masses, averaged over each edge's carriers at 300 K", "program": "The DFT code and BoltzTraP2 26.3.1", "known_error": "In our tests against HSE06 with spin–orbit coupling, r²SCAN's mean masses were 8% off for the electrons of 12 semiconductors and 13% off for the holes of nine, which were mostly too light."}, "notes": ["A carrier's mass is the harmonic mean over directions.", "The distance to the next band is the least at one k-point, among the states within 0.1 eV of the edge.", "Coordinates of k are in the reciprocal axes of the conventional cell.", "The remaining notes are on the crystal's structure and ground state.", "The gap in r²SCAN is typically 20 to 30% too narrow, by our tests."], "structure": {"cell": {"a": 4.686, "c": 15.776}, "sites": [["Li", "6c", 0, 0, 0.2007], ["Zn", "3a", 0, 0, 0], ["C", "6c", 0, 0, 0.4131], ["O", "18f", 0.0192, 0.2838, 0.5856]], "relaxed_in": "r²SCAN", "starting_structure": "a calculated one, made by putting other elements into a structure from the Materials Project or the Crystallography Open Database and relaxing it with the learned potential PET-OMat"}, "values": {"electron_mass_mₑ": 0.84, "electron_masses_by_direction_mₑ": {"in the ab plane": 0.8, "along c": 0.92}, "electron_density_of_states_mass_mₑ": 0.82, "effective_density_of_conduction_states_at_300_K_per_cm3": 1.8e+19, "conduction_bottom_at": "Γ", "distance_to_the_next_conduction_band_eV": 1.55, "hole_mass_mₑ": 3.0, "hole_masses_by_direction_mₑ": {"in the ab plane": 2.4, "along c": 5.9}, "hole_density_of_states_mass_mₑ": 11, "effective_density_of_valence_states_at_300_K_per_cm3": 9.4e+20, "valence_top_at": "zone-boundary point k = (0, 0.5, 1)", "distance_to_the_next_valence_band_eV": 0.13}, "ground_state": {"method": "r²SCAN", "program": "dft", "energy_above_hull_meV_per_atom": 19, "magnetic_order": "none"}, "run_times": {"this_property": ["r²SCAN single point with band energies, 2 runs (11 atoms, 100 k-points): 6 s (bands at 1 k-point) and 12 s (bands at 114 k-points) on 4 vCPUs (Intel Xeon).", "r²SCAN single point with band energies, 4 runs (11 atoms, 100 k-points): from 5 s (bands at 266 k-points) to 10 s (bands at 305 k-points) on 16 vCPUs (Intel Xeon), summing to 26 s.", "BoltzTraP2, band interpolation and Boltzmann transport (11 atoms, 3 bands, 645 irreducible k-points): 18 s on 4 vCPUs (Intel Xeon).", "Together these used 9.3 vCPU-minutes."]}}